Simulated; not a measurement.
{"formula": "MgTa0.214Bi1.786O6", "space_group": "P4_2/mnm", "property": "random alloy", "of": {"alloy": "Mg(Ta1-xBix)2O6", "x": 0.893}, "method": {"name": "r²SCAN on a special quasirandom cell of 126 atoms, at 0 K and without the entropy of mixing; the gap is HSE06's without spin–orbit coupling, self-consistent on one k-point, plus what a dense mesh adds in the end members, and with degenerate band edges averaged", "program": "The DFT code, and icet 4.0 for the arrangement", "known_error": "In our tests on 56 compounds of Tl, Pb or Bi, HSE06 without spin–orbit coupling missed the measured gap by 0.5 eV on average, and was usually too wide."}, "notes": ["In our tests two codes' mixing energies differed by up to 1.3 meV per atom, which here would be 0.06 eV in the interaction parameter.", "The cell holds only 3 Ta atoms, so it is a rough stand-in for a random alloy, above all for the bowing.", "The distances are means over each shared site's 6 nearest atoms."], "caution": "Some of these results are doubtful; see the notes after them.", "values": {"band_gap_eV": 1.32, "band_gap_with_spin_orbit_eV": null, "gap_type": "direct", "valence_top_at": "Γ", "conduction_bottom_at": "Γ", "bowing_at_this_x_eV": 0.96, "end_members_gaps_in_this_structure_eV": {"MgTa2O6": 4.44, "Bi2MgO6": 1.04}, "mixing_energy_meV_per_atom": 6.5, "interaction_parameter_eV_per_shared_site": 0.306, "formation_energy_eV_per_atom": -1.568, "density_g_per_cm3": 7.81, "volume_Å3_per_atom": 12.58, "volume_above_vegards_law_percent": 0.1, "mean_nearest_neighbour_distances_Å": {"Ta–O": 2.0, "Bi–O": 2.1}}, "structure": {"cell": {"a": 4.833, "c": 9.694}, "sites": [["Mg", "2a", 0, 0, 0], [{"Ta": 0.107, "Bi": 0.893}, "4e", 0, 0, 0.3325], ["O", "4f", 0.3046, 0.3046, 0], ["O", "8j", 0.3063, 0.3063, 0.3331]], "relaxed_in": "r²SCAN", "starting_structure": "one between the relaxed MgTa2O6 and Bi2MgO6, both begun in the structure of MgTa2O6, which is a measured one from the Crystallography Open Database"}, "ground_state": {"method": "r²SCAN", "program": "dft", "energy_above_hull_meV_per_atom": 23}, "notes_on_the_results": {"notes": ["The gap with spin–orbit coupling has no value, since the coupling may have inverted r²SCAN's bands, whose gap is 0.39 eV without it. Taken as it stands, the coupling's change of 0.04 eV would give 1.36 eV.", "Among measured and predicted phases the hull is of BiO2 (C2/c), Bi2Mg4O9 (P-3c1), Mg4Ta2O9 (P-3c1) and solid O2 (C2/m), and lies 17 meV per atom below the end members in this structure, from which the mixing energy is taken.", "The structure is the supercell's average, in MgTa2O6's symmetry, and the atoms lie up to 0.16 Å from its sites. A learned potential took the relaxation's first steps, and DFT finished it.", "The formation energy is relative to hcp Mg, rhombohedral Bi, bcc Ta and O₂ molecules."]}, "run_times": {"this_property": ["r²SCAN single point, 3 runs (18 atoms): from 4 s (36 k-points) to 16 s (192 k-points) on 4 vCPUs, summing to 28 s.", "r²SCAN relaxation (18 atoms, 75 k-points, 6 steps): 8 s on 4 vCPUs (Intel Xeon 6975P-C).", "r²SCAN single point with band energies, 3 runs (18 atoms, 75 k-points): from 7 s (bands at 10 k-points) to 11 s (bands at 59 k-points) on 4 vCPUs (Intel Xeon 6975P-C), summing to 25 s.", "r²SCAN+SOC single point with band energies (18 atoms, 36 k-points, bands at 12 k-points): 14 s on 4 vCPUs (AMD EPYC 9R45).", "The learned potential PET-MAD, first guess at the structure, which DFT may not use (18 atoms): 18 s on 4 vCPUs (Intel Xeon).", "r²SCAN single point, 7 runs (18 atoms): from 9 s (75 k-points, light settings) to 17 s (75 k-points, spin-polarised) on 4 vCPUs (Intel Xeon), summing to 99 s.", "r²SCAN relaxation, 2 runs (5 steps): 11 s (18 atoms, 192 k-points) and 2.4 min (126 atoms, 2×2×2 k-mesh) on 16 vCPUs (Intel Xeon).", "r²SCAN relaxation, 2 runs (18 atoms): 14 s (64 k-points, 2 steps) and 16 s (36 k-points, 7 steps) on 4 vCPUs (Intel Xeon).", "r²SCAN single point with band energies, 2 runs: 14 s (18 atoms, 100 k-points, bands at 78 k-points) and 50 s (126 atoms, 1 k-point, bands at 3 k-points) on 16 vCPUs (Intel Xeon).", "r²SCAN single point with band energies, 3 runs (18 atoms): from 6 s (7 k-points, bands at 2 k-points) to 12 s (100 k-points, bands at 3 k-points) on 4 vCPUs (Intel Xeon), summing to 25 s.", "The learned potential PET-MAD, relaxations of the shaken end members, with the choice of their supercell (126 atoms): 99 s on 4 vCPUs (AMD EPYC).", "HSE06 single point with band energies, 4 runs (18 atoms, bands at 2 k-points): from 14 s (32 k-points) to 32 s (64 k-points) on 16 vCPUs (Intel Xeon), summing to 99 s.", "icet and the learned potential PET-MAD, search for a special quasirandom structure, and its relaxation to start DFT from (126 atoms): 40 s on 4 vCPUs (AMD EPYC).", "r²SCAN+SOC single point with band energies, 2 runs (18 atoms, 7 k-points, bands at 2 k-points): 16 to 20 s each on 4 vCPUs (Intel Xeon).", "r²SCAN+SOC single point with band energies (126 atoms, 1 k-point, bands at 1 k-point): 1.9 min on 16 vCPUs (Intel Xeon).", "HSE06 single point with unfolded bands (126 atoms, 1 k-point, bands at 2 k-points): 32 min on 16 vCPUs (Intel Xeon).", "Together these used 11 vCPU-hours.", "Of these, the runs added for a random alloy's supercell (methods run: r²SCAN, a learned potential, HSE06, r²SCAN+SOC) used 11 vCPU-hours.", "A calculation may also rest on runs that weren't added for it.", "Its runs, timed or not, include those on its pure end members."]}}